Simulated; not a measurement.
{"formula": "VF5", "space_group": "P2_1", "property": "relaxed structure and formation energy", "method": {"name": "r²SCAN+rVV10", "program": "dft", "known_error": "On crystals of molecules or chains in our tests, it missed measured formation enthalpies by 0.07 eV per atom and volumes by 3% on average; but in 131 F-rich crystals, r²SCAN+rVV10, mostly without a U, made every volume smaller than the measured one, by 6% on average. Its competing phases and elements may have used any of our builds. Put on one zero, their energies agreed within 0.13 meV per atom in nine of ten, but about one magnetic run in fifty ended in another state."}, "notes": ["The hull is built from a list of measured and predicted phases of these elements, in the same method. Most of those were relaxed by a learned potential and then loosely by DFT, which in a few left the potential's cell as it was.", "In our tests the cohesive energies of 22 transition metals missed by 0.4 eV per atom on average, and a compound carries its elements' errors in proportion.", "A label such as V1 counts that element's sites, in the structure's order.", "The formation energy is relative to bcc V and F₂ molecules.", "The gap of a halide in r²SCAN+rVV10 is typically 25 to 35% too narrow, by our tests."], "caution": "Some of these results are doubtful; see the notes after them.", "structure": {"cell": {"a": 5.126, "b": 8.745, "c": 6.893, "beta": 94.69}, "sites": [["V", "2a", 0.1783, 0, 0.0444], ["V", "2a", 0.2779, 0.401, 0.5764], ["F", "2a", 0.2097, 0.8274, 0.9277], ["F", "2a", 0.1643, 0.1348, 0.2272], ["F", "2a", 0.0374, 0.5808, 0.1247], ["F", "2a", 0.0988, 0.4017, 0.8319], ["F", "2a", 0.4579, 0.0754, 0.9663], ["F", "2a", 0.4391, 0.3999, 0.3716], ["F", "2a", 0.4095, 0.8894, 0.2536], ["F", "2a", 0.032, 0.9095, 0.5339], ["F", "2a", 0.3021, 0.5955, 0.6208], ["F", "2a", 0.2727, 0.2057, 0.6143]], "relaxed_in": "r²SCAN+rVV10", "before_relaxation": {"source": "a calculated one from the Materials Project", "space_group": "P2_1", "cell": {"a": 5.392, "b": 9.374, "c": 7.214, "beta": 90.45}, "sites": [["V", "2a", 0.013, 0, 0.0639], ["V", "2a", 0.4841, 0.386, 0.6154], ["F", "2a", 0.0112, 0.8614, 0.9034], ["F", "2a", 0.018, 0.0873, 0.2772], ["F", "2a", 0.2276, 0.5939, 0.0331], ["F", "2a", 0.2297, 0.3764, 0.8112], ["F", "2a", 0.2472, 0.0962, 0.965], ["F", "2a", 0.2501, 0.3931, 0.453], ["F", "2a", 0.2668, 0.8777, 0.1838], ["F", "2a", 0.2789, 0.8936, 0.5415], ["F", "2a", 0.4812, 0.5666, 0.6734], ["F", "2a", 0.484, 0.2026, 0.648]]}}, "values": {"formation_energy_eV_per_atom": -2.949, "energy_above_hull_meV_per_atom": 0, "cohesive_energy_eV_per_atom": 4.51, "band_gap_eV": 3.4, "gap_is_direct": true, "least_direct_gap_eV": 3.4, "density_g_per_cm3": 3.15, "volume_Å3_per_atom": 12.83, "magnetic_order": "none", "dimensions_of_bonding": 1, "is_polar": true, "nearest_neighbours_Å": {"V–F": 1.69}, "neighbours": {"V1 and V2": "6 F at 1.69 to 2.05 Å [VF₆ octahedron, uneven bonds, angles 81 to 99°]", "F1, F2, F3, F5, F6, F8, F9 and F10": "1 V at 1.69 to 1.73 Å", "F4 and F7": "2 V at 1.91 to 2.05 Å (141 to 145° apart)"}, "shortest_distances_of_other_pairs_Å": {"V–V": 3.75}, "lowest_mixture_of_other_formulas": [{"formula": "V2F9", "space_group": "Cmcm", "share_of_atoms": 0.917, "formation_energy_eV_per_atom": -2.991, "structure_is_from": "the Materials Project"}, {"formula": "F2", "space_group": "Cmce", "share_of_atoms": 0.083, "formation_energy_eV_per_atom": -0.092, "structure_is_from": "the Materials Project"}], "energy_above_that_mixture_meV_per_atom": -199}, "measured": ["Measured on VF5 (orthorhombic, Pnma): formation enthalpy -1481 kJ/mol.", "Measured on VF5 (orthorhombic, Pnma): formation enthalpy -1481 kJ/mol, or -2.558 eV/atom.", "Measured on VF5 (Pnma): volume 14.16 Å³/atom (diffraction)."], "notes_on_the_results": {"notes": ["DFT reaches this structure both by itself and after a learned potential has taken the relaxation's first steps. No distortion of lower symmetry was looked for, except any that an order of spins or orbitals brings, so the crystal may be unstable against one.", "The crystal's relaxation moved far from the starting structure.", "Through its 6 F, each V shares corners with 2 V (V–F–V 141 to 145°).", "The strongest bonds, judged by their lengths, form chains, and the shortest contact between those is F–F at 2.70 Å.", "Another structure of this formula, a measured one (COD 1533109) in space group Pnma, lies 1 meV per atom below the crystal, which counts as a tie, and has nearly the same volume.", "No moments survive from a start with parallel spins.", "The band gap is direct, at the zone-boundary point k = (0, 0, 0.5). The valence bands are as high at a point near k = (0.2, 0, 0), to within 0.01 eV. Here k is in the reciprocal axes of the conventional cell."]}, "run_times": {"relaxation_and_ground_state": ["The learned potential PET-OMat, first guess at the structure, which DFT may not use (24 atoms): 10 s on 4 vCPUs (Intel Xeon).", "r²SCAN+rVV10 single point, 2 runs (24 atoms, spin-polarised): 11 s (36 k-points) and 12 s (24 k-points) on 16 vCPUs (AMD EPYC).", "r²SCAN+rVV10 relaxation, 5 runs (24 atoms): from 9 s (36 k-points, 2 steps) to 23 s (24 k-points, 11 steps) on 16 vCPUs (AMD EPYC), summing to 82 s.", "r²SCAN+rVV10 single point with band energies, 3 runs (24 atoms, 36 k-points): from 10 s (bands at 15 k-points) to 19 s (bands at 95 k-points) on 16 vCPUs (AMD EPYC), summing to 44 s.", "Together these used 40 vCPU-minutes."]}}